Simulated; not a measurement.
{"formula": "Th4NpS10", "space_group": "I4/m", "property": "band gap", "method": {"name": "HSE06, without phonons or spin–orbit coupling", "program": "dft", "known_error": "We have no test on such magnets, and in our tests on four magnetic dioxides of actinides HSE06 missed the measured gap by 0.3 eV on average."}, "notes": ["Whether the gap is direct is judged in the zone of the magnetic cell, which is twice as large as the crystal's primitive cell and folds its bands.", "Spin–orbit coupling, which is left out, splits a partly filled f shell, and may change this gap markedly.", "The remaining notes are on the crystal's structure and ground state.", "A partly filled 5f shell has several states in r²SCAN, and a calculation can end in one that is up to 0.1 eV per atom above the lowest, with another gap and another ranking of the magnetic orders.", "The ground state's moments on neptunium are the spins alone, without the orbital moments that spin–orbit coupling brings. The real moments on neptunium, and their order, may be quite different, or they may vanish.", "r²SCAN puts the filled 5f levels of neptunium too high and the empty ones too low, so the real gap may be much wider than r²SCAN's.", "r²SCAN can choose the wrong magnetic order, or give one to a crystal that really has none."], "values": {"band_gap_eV": 2.39, "gap_type": "indirect", "least_direct_gap_eV": 2.43, "band_gap_with_spin_orbit_eV": null}, "structure": {"cell": {"a": 10.505, "c": 6.647}, "sites": [["Th", "8h", 0.201, 0.3999, 0], ["Np", "2a", 0, 0, 0], ["S", "4d", 0, 0.5, 0.25], ["S", "16i", 0.0991, 0.1969, 0.246]], "relaxed_in": "r²SCAN", "starting_structure": "a calculated one from the Alexandria database"}, "ground_state": {"method": "r²SCAN", "program": "dft", "energy_above_hull_meV_per_atom": 9, "band_gap_eV": 1.36, "band_gap_with_spin_orbit_eV": 1.25, "magnetic_order": "antiferromagnetic"}, "notes_on_the_results": {"notes": ["HSE06 with spin–orbit coupling isn't set up here for magnets. The change that the coupling makes in r²SCAN would leave a gap of 2.28 eV, but what it does to this partly filled shell there needn't hold in HSE06."]}, "run_times": {"this_property": ["HSE06 single point with band energies, 2 runs (30 atoms, 12 k-points, bands at 6 k-points, spin-polarised): 27 to 49 min each on 32 vCPUs (Intel Xeon).", "PBEsol+U single point, 2 runs (30 atoms, 6 k-points, spin-polarised): 49 s to 2.1 min each on 4 vCPUs (Intel Xeon).", "PBEsol+U single point (30 atoms, 6 k-points, spin-polarised): 2.7 min on 16 vCPUs (Intel Xeon).", "PBEsol+U search for the lowest filling of the orbitals (30 atoms, 6 k-points, spin-polarised, light settings): 9.7 min on 4 vCPUs (Intel Xeon).", "Together these used 42 vCPU-hours."]}}